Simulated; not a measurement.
{"material": "Cu(001) on Na₂O(110) (antifluorite structure)", "family": "metal films on oxides and halides", "design": {"metal": "Cu(001)", "substrate": "Na2O(110)"}, "interface": "Cu(001) on Na₂O(110) (antifluorite structure)", "metal_structure": "fcc", "model": "A clean film on a clean face, at 0 K. It is strained to a common cell with at least six of its atoms to a layer, and never to a smaller one or a multiple of that, even where the two lattices match, so it usually meets the face at many different sites. The work of adhesion is the work to part them, or twice the metal's surface energy if that is less. The contact angle follows from it by the Young–Dupré equation.", "method": "r²SCAN+rVV10 with PAW at 450 eV, in the DFT code. The learned potential PET-MAD searched for the face's reconstruction and the film's placing, and DFT relaxed the lowest that it found, with the ceramic's lower half held and the film's outer layers rigid. There is no dipole correction. Each material's crystal and surface energy, and an insulator's band edges, were calculated once beforehand, and aren't among this design's timed runs.", "check_against_measurements": {"summary": "The work of adhesion was compared with published wetting, mostly read at second hand (Harding 1970, Ogino 1973, Li 1992, Gladkikh 2015, and others). Nearly all is of liquid drops, whose works were divided by 0.78, the median ratio of the liquids' measured tensions to the calculated surface energies. On 46 pairs, changes were 0.73 J/m² off, against 0.84 for predicting none, but changes of substrate alone were no better than predicting none, and Fe, Co and Ni on silica came out about 1 J/m² too low. So the least change is supported only for a change of metal. A single contact angle, fitted to all pairs, does better, at 0.60. Pairs that reacted in the laboratory were left out, though some are allowed here, such as Ti on MgO. The angle was not scored, and the height and the barrier are unchecked. Three pairs that were found later, on Y₂O₃ and BaTiO₃, were missed by 0.4 to 0.6 J/m², and leave those figures nearly as they are. Only 16 of the listed crystals were compared, so the rest are unchecked, as are films of Sb, Bi and compounds.", "properties": {"work of adhesion": {"bar": "missed, with an error in a change of 0.73 J/m² where at most 0.45 was allowed, and 73% of signs right where 80% were needed", "least_change_taken_as_resolved": "0.8 J/m²"}}, "failed": {"a work of adhesion's change between two substrates": "an error in a change of 0.68 J/m², against a bar of 0.45 and 0.60 for predicting no change"}}, "warnings": ["A barrier below about 1 eV may be no barrier at all, since r²SCAN's Fermi level stops near its own conduction edge, which lies up to 0.8 eV below HSE06's."], "work_of_adhesion_J_per_m2": 1.08, "work_to_part_J_per_m2": 1.08, "work_to_part_before_sides_relax_J_per_m2": 1.71, "work_to_part_by_PET_MAD_J_per_m2": 0.9, "given_back_as_sides_relax_J_per_m2": {"film": 0.55, "ceramic": 0.09}, "contact_angle_degrees": 118, "metal_surface_energy_J_per_m2": 2.02, "ceramic_surface_energy_mean_of_both_faces_J_per_m2": 0.77, "first_layer_above_highest_ceramic_atom_angstrom": 2.29, "first_layer_to_nearest_ceramic_atom": {"Cu–Na": {"least_angstrom": 2.65, "mean_angstrom": 2.83, "film_atoms": 10, "film_atoms_near_the_least": 8, "near_means_within_angstrom": 0.35}, "Cu–O": {"least_angstrom": 1.93, "mean_angstrom": 3.04, "film_atoms": 10, "film_atoms_near_the_least": 3, "near_means_within_angstrom": 0.35}}, "in_the_top_angstrom_of_a_cell_of_the_bare_face": "2 Na and 1 O", "area_angstrom2": 63.7, "film_principal_strains": [0.032, -0.0271], "angle_as_laid_between_film_shortest_in_plane_bond_and_face_shortest_repeat_degrees": 25.2, "k_mesh": [5, 2, 1], "electron_barrier_with_HSE06_edges_eV": 0.84, "ceramic_HSE06_gap_on_its_mesh_eV": 3.55, "barrier_range_over_the_middle_atoms_eV": 0.19, "barrier_definition": "The bulk's HSE06 conduction edge, lined up on the electrostatic potential at the slab's middle atoms, less the slab's r²SCAN+rVV10 Fermi level. The range is the span of those atoms' line-ups. That span is between single sites of a thin, relaxed slab, and isn't the mean's error. In 173 test designs the innermost atoms alone moved the mean by at most about 0.25 eV.", "bulk_HSE06_and_r2SCAN_edges_seconds_on_16_CPUs": 11, "crystals": ["Na₂O is indexed in Fm-3m, with a = 5.478 Å, as DFT relaxed it. It started from the Crystallography Open Database's entry 1010876, which PET-MAD relaxed first."], "structure_relaxed_by_PET_MAD": {"cell_angstrom": [[0.0, 5.478, 0.0], [-11.62, 0.0, 0.0], [0.0, 0.0, 26.589]], "elements": ["Na", "Na", "Na", "Na", "Na", "Na", "O", "O", "O", "Na", "Na", "Na", "O", "O", "O", "Na", "Na", "Na", "Na", "Na", "Na", "Na", "Na", "Na", "O", "O", "O", "Na", "Na", "Na", "Na", "Na", "Na", "O", "O", "O", "Na", "Na", "Na", "Na", "Na", "Na", "O", "O", "O", "Cu", "Cu", "Cu", "Cu", "Cu", "Cu", "Cu", "Cu", "Cu", "Cu", "Cu", "Cu", "Cu", "Cu", "Cu", "Cu", "Cu", "Cu", "Cu", "Cu", "Cu", "Cu", "Cu", "Cu", "Cu", "Cu", "Cu", "Cu", "Cu", "Cu", "Cu", "Cu", "Cu", "Cu", "Cu", "Cu", "Cu", "Cu", "Cu", "Cu"], "positions_angstrom": [[-5.808, 4.205, 5.503], [-1.935, 4.205, 5.503], [-9.682, 4.205, 5.503], [-5.811, 1.254, 5.5], [-1.938, 1.254, 5.5], [-9.685, 1.254, 5.5], [-7.747, 5.47, 5.656], [-3.873, 5.47, 5.656], [0.0, 5.47, 5.656], [-7.747, 1.364, 7.475], [-3.874, 1.364, 7.475], [-0.0, 1.364, 7.475], [-5.812, 2.734, 7.404], [-1.938, 2.734, 7.404], [-9.685, 2.734, 7.404], [-7.744, 4.097, 7.477], [-3.871, 4.097, 7.477], [-11.618, 4.097, 7.477], [-5.81, 4.108, 9.41], [-1.937, 4.108, 9.41], [-9.684, 4.108, 9.41], [-5.81, 1.37, 9.41], [-1.937, 1.37, 9.41], [-9.684, 1.37, 9.41], [-7.747, 0.0, 9.41], [-3.873, 0.0, 9.41], [0.0, 0.0, 9.41], [-7.718, 1.393, 11.329], [-3.882, 1.336, 11.303], [-0.025, 1.397, 11.349], [-7.752, 4.106, 11.326], [-3.845, 4.055, 11.34], [-11.629, 4.113, 11.323], [-5.794, 2.722, 11.367], [-1.947, 2.717, 11.377], [-9.682, 2.75, 11.392], [-5.816, 4.13, 13.218], [-1.858, 4.055, 13.306], [-9.703, 4.105, 13.313], [-5.74, 1.356, 13.312], [-2.079, 1.311, 13.289], [-9.648, 1.297, 13.269], [-7.669, 5.514, 13.238], [-3.846, 5.341, 13.31], [-0.082, 5.52, 13.233], [-10.16, 7.063, 15.888], [-9.454, 4.659, 15.907], [-7.98, 8.11, 15.726], [-11.968, 5.772, 15.153], [-11.63, 8.948, 15.741], [-16.233, 7.088, 15.811], [-15.32, 4.896, 15.253], [-13.943, 8.08, 15.816], [-19.052, 5.64, 15.197], [-17.417, 9.202, 15.863], [-9.841, 8.595, 17.63], [-8.58, 6.399, 17.51], [-7.498, 4.268, 17.493], [-12.231, 7.406, 17.452], [-11.055, 5.322, 17.511], [-15.593, 8.718, 17.479], [-14.526, 6.356, 17.442], [-13.294, 4.292, 17.413], [-17.979, 7.488, 17.5], [-16.805, 5.365, 17.48], [-10.414, 6.967, 19.309], [-9.252, 4.776, 19.309], [-8.09, 8.062, 19.309], [-12.738, 5.871, 19.309], [-11.576, 9.158, 19.309], [-16.224, 6.967, 19.309], [-15.062, 4.776, 19.309], [-13.9, 8.062, 19.309], [-18.548, 5.871, 19.309], [-17.386, 9.158, 19.309], [-9.833, 8.61, 21.089], [-8.671, 6.419, 21.089], [-7.509, 4.228, 21.089], [-12.157, 7.515, 21.089], [-10.995, 5.324, 21.089], [-15.643, 8.61, 21.089], [-14.481, 6.419, 21.089], [-13.319, 4.228, 21.089], [-17.967, 7.515, 21.089], [-16.805, 5.324, 21.089]]}, "structure_relaxed_by_DFT": {"cell_angstrom": [[0.0, 5.478, 0.0], [-11.62, 0.0, 0.0], [0.0, 0.0, 26.589]], "elements": ["Na", "Na", "Na", "Na", "Na", "Na", "O", "O", "O", "Na", "Na", "Na", "O", "O", "O", "Na", "Na", "Na", "Na", "Na", "Na", "Na", "Na", "Na", "O", "O", "O", "Na", "Na", "Na", "Na", "Na", "Na", "O", "O", "O", "Na", "Na", "Na", "Na", "Na", "Na", "O", "O", "O", "Cu", "Cu", "Cu", "Cu", "Cu", "Cu", "Cu", "Cu", "Cu", "Cu", "Cu", "Cu", "Cu", "Cu", "Cu", "Cu", "Cu", "Cu", "Cu", "Cu", "Cu", "Cu", "Cu", "Cu", "Cu", "Cu", "Cu", "Cu", "Cu", "Cu", "Cu", "Cu", "Cu", "Cu", "Cu", "Cu", "Cu", "Cu", "Cu", "Cu"], "positions_angstrom": [[-5.808, 4.205, 5.503], [-1.935, 4.205, 5.503], [-9.682, 4.205, 5.503], [-5.811, 1.254, 5.5], [-1.938, 1.254, 5.5], [-9.685, 1.254, 5.5], [-7.747, 5.47, 5.656], [-3.873, 5.47, 5.656], [0.0, 5.47, 5.656], [-7.747, 1.364, 7.475], [-3.874, 1.364, 7.475], [-0.0, 1.364, 7.475], [-5.812, 2.734, 7.404], [-1.938, 2.734, 7.404], [-9.685, 2.734, 7.404], [-7.744, 4.097, 7.477], [-3.871, 4.097, 7.477], [-11.618, 4.097, 7.477], [-5.81, 4.108, 9.41], [-1.937, 4.108, 9.41], [-9.684, 4.108, 9.41], [-5.81, 1.37, 9.41], [-1.937, 1.37, 9.41], [-9.684, 1.37, 9.41], [-7.747, 0.0, 9.41], [-3.873, 0.0, 9.41], [0.0, 0.0, 9.41], [-7.711, 1.399, 11.336], [-3.871, 1.328, 11.328], [-0.023, 1.404, 11.346], [-7.746, 4.11, 11.338], [-3.844, 4.051, 11.344], [-11.627, 4.113, 11.319], [-5.787, 2.723, 11.359], [-1.946, 2.716, 11.364], [-9.676, 2.751, 11.373], [-5.808, 4.129, 13.226], [-1.862, 4.062, 13.302], [-9.704, 4.104, 13.309], [-5.732, 1.358, 13.33], [-2.058, 1.319, 13.326], [-9.635, 1.306, 13.265], [-7.659, 5.519, 13.224], [-3.832, 5.346, 13.297], [-0.07, 5.514, 13.17], [-10.151, 7.075, 15.878], [-9.476, 4.657, 15.888], [-7.992, 8.122, 15.726], [-11.85, 5.711, 15.082], [-11.637, 8.925, 15.748], [-16.226, 7.096, 15.809], [-15.351, 4.879, 15.246], [-13.966, 8.116, 15.817], [-19.069, 5.64, 15.194], [-17.428, 9.187, 15.852], [-9.84, 8.6, 17.619], [-8.589, 6.4, 17.498], [-7.503, 4.272, 17.482], [-12.245, 7.408, 17.447], [-11.061, 5.328, 17.494], [-15.609, 8.721, 17.48], [-14.534, 6.368, 17.438], [-13.297, 4.302, 17.41], [-17.988, 7.488, 17.489], [-16.816, 5.368, 17.455], [-10.42, 6.971, 19.286], [-9.258, 4.78, 19.286], [-8.095, 8.067, 19.286], [-12.744, 5.876, 19.286], [-11.582, 9.162, 19.286], [-16.23, 6.971, 19.286], [-15.068, 4.78, 19.286], [-13.906, 8.067, 19.286], [-18.554, 5.876, 19.286], [-17.392, 9.162, 19.286], [-9.838, 8.614, 21.067], [-8.676, 6.423, 21.067], [-7.514, 4.232, 21.067], [-12.163, 7.519, 21.067], [-11.0, 5.328, 21.067], [-15.649, 8.614, 21.067], [-14.487, 6.423, 21.067], [-13.325, 4.232, 21.067], [-17.973, 7.519, 21.067], [-16.811, 5.328, 21.067]]}, "run_times": ["search of a film's placings with PET-MAD (85 atoms): 81 s on 16 vCPUs (AMD EPYC).", "r²SCAN+rVV10 relaxation of a slab, 5 runs (40 to 85 atoms): 21 to 1,101 s each on 16 vCPUs (AMD EPYC).", "r²SCAN+rVV10 levels of a slab (85 atoms): 155 s on 16 vCPUs (AMD EPYC)."]}